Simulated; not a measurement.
{"formula": "RbLiCoI4", "space_group": "P2_1/m", "property": "orbital make-up of the electronic states", "method": {"name": "r²SCAN+U+rVV10 (U = 2.3 eV on Co), with Löwdin's projections of the states", "program": "our DFT code", "known_error": "In our tests on eleven compounds of Cr to Ni, VASP's U, which acts on other orbitals than our DFT code's, gave the d states 1 to 9 points more of the valence edge, in one made the lowest empty state another band's, and moved the d states' centre up by up to 0.4 eV and the anion's p down by up to 0.6 in the five where those were compared, while another choice of orbitals often changes a share by 10 to 60% of itself."}, "notes": ["Our DFT code projects the states on free atoms' orbitals, made orthogonal by Löwdin's method, and our own script averages over energy, so counts and shares are approximate.", "A shell's centre is the mean energy of the middle 80% of its filled states, over all its element's atoms, and its marks are the means around their 10% and 90% points. Its count includes its share of the bonds, so a formally empty shell has one too.", "Energies are from the valence-band top, and states are counted down to −12 eV, or −17 for Rb 4p and I 5p. A shell may have gaps between its marks, so its centre is a mean and needn't be a level. Weight in a distant band can pull a mark far out, and the centre too.", "The U lowers the filled states of the shell that it acts on and raises the empty ones, so these figures depend on its size.", "The shares of the highest filled and the lowest empty state are means over any states that are degenerate with them. Those within 0.3 eV can differ, since a flatter band nearby can outweigh that state.", "The rest of the states lies in shells that aren't named, such as most elements' outer s, or in no orbital, as between the atoms. Most metals' empty p shells aren't projected on, so their neighbours' counts and shares take in part of that weight.", "These states are calculated without spin–orbit coupling, which would split I 5p and Rb 4p.", "The remaining notes are on the crystal's structure and ground state.", "In our tests on five chlorides and bromides, the gap in r²SCAN with a U was up to 1.5 eV too narrow.", "r²SCAN+U+rVV10 can choose the wrong magnetic order, or give one to a crystal that really has none."], "caution": "The crystal's structure or ground state is in some doubt; see the notes after the results.", "structure": {"cell": {"a": 6.841, "b": 8.013, "c": 9.842, "beta": 106.05}, "sites": [["Rb", "2e", 0.2694, 0.25, 0.4326], ["Li", "2e", 0.3562, 0.25, 0.9932], ["Co", "2e", 0.7086, 0.25, 0.8143], ["I", "2e", 0.8465, 0.25, 0.5943], ["I", "2e", 0.9859, 0.25, 0.0541], ["I", "4f", 0.4479, 0.003, 0.7878]], "relaxed_in": "r²SCAN+U+rVV10 (U = 2.3 eV on Co)", "starting_structure": "a calculated one from the Alexandria database"}, "values": {"filled_shells": {"Rb 4p": {"electrons_per_atom": 6.0, "centre_eV": -10.51, "lower_mark_eV": -10.5, "upper_mark_eV": -10.5}, "Co 3d": {"electrons_per_atom": 7.4, "centre_eV": -3.95, "lower_mark_eV": -5.3, "upper_mark_eV": -1.5}, "I 5p": {"electrons_per_atom": 5.6, "centre_eV": -1.66, "lower_mark_eV": -3.3, "upper_mark_eV": -0.6}}, "shares_within_0.3_eV_of_the_valence_band_top_percent": {"I 5p": 95, "Co 3d": 4, "the rest": 1}, "shares_within_0.3_eV_of_the_conduction_band_bottom_percent": {"Co 3d": 82, "I 5p": 12, "the rest": 6}, "shares_of_the_highest_filled_state_percent": {"I 5p": 95, "Co 3d": 4}, "shares_of_the_lowest_empty_state_percent": {"Co 3d": 80, "I 5p": 12, "the rest": 8}}, "ground_state": {"method": "r²SCAN+U+rVV10", "program": "our DFT code", "energy_above_hull_meV_per_atom": 31, "magnetic_order": "antiferromagnetic"}, "notes_on_the_results": {"notes": ["The highest energy at which Rb 4p holds most of the states is −10.40 eV, and the next band begins 5.10 eV above that.", "The remaining notes are on the crystal's structure and ground state.", "The crystal's relaxation moved far from the starting structure.", "The electrons with a U may settle in several states, and this is the lowest that a search found in this cell."]}, "run_times": {"this_property": ["Our DFT code, r²SCAN+U+rVV10 single point with density of states (14 atoms, 36 k-points, 378-point k-mesh for the density of states, spin-polarised): 6.3 min on 16 vCPUs (Intel Xeon)."]}}